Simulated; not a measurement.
{"formula": "NaIn2AcBr6", "space_group": "R3", "property": "spin–orbit splittings at the band edges", "method": {"name": "r²SCAN with spin–orbit coupling", "program": "dft", "known_error": "In our tests on 11 semiconductors with no atom heavier than tellurium, r²SCAN's split-off energies were typically 5% under the measured ones (in Carrier and Wei, arXiv:cond-mat/0403409), while its gaps are usually too narrow, and its spin splittings have had only one test against measurement (Sakano et al., arXiv:1205.3005)."}, "notes": ["The bands, and so the gap, were made self-consistent with spin–orbit coupling, with no atom moved.", "Coordinates of k are in the reciprocal axes of the conventional cell.", "The remaining notes are on the crystal's structure and ground state.", "The gap of a halide in r²SCAN+rVV10 is typically 25 to 35% too narrow, by our tests."], "structure": {"cell": {"a": 8.098, "c": 19.286}, "sites": [["Na", "3a", 0, 0, 0], ["In", "3a", 0, 0, 0.2195], ["In", "3a", 0, 0, 0.7251], ["Ac", "3a", 0, 0, 0.5038], ["Br", "9b", 0.0284, 0.6155, 0.7648], ["Br", "9b", 0.0227, 0.4047, 0.2707]], "relaxed_in": "r²SCAN+rVV10", "starting_structure": "a calculated one from the Alexandria database"}, "values": {"r²SCAN_gap_without_the_coupling_eV": 3.7, "r²SCAN_gap_with_the_coupling_eV": 3.66, "valence_top_at": "near k = (0, 0, 0.94)", "conduction_bottom_at": "near k = (0.51, −0.38, 1.01)", "valence_spin_splitting_meV": 5, "conduction_spin_splitting_meV": 56, "conduction_spin_splitting_coefficient_α_eV_Å": 0.31}, "ground_state": {"method": "r²SCAN+rVV10", "program": "dft", "energy_above_hull_meV_per_atom": 94, "magnetic_order": "none"}, "notes_on_the_results": {"notes": ["Without the coupling, neither edge is a threefold level that lies clear of the other bands, so no split-off energy is given.", "Spins at the valence edge: the band's two branches lie 5.3 meV apart. The edge lies 0.183 Å⁻¹ from the zone-boundary point k = (0, 0, 1.5), where time reversal makes them meet, and 54 meV higher than the band there. That is more than the splitting, so the edge has been moved by something else, and no linear coefficient describes it. Close to that point the band's branches part by 2αk, with α of 0.32 eV Å along [0 0 1] and next to nothing across it, which doesn't count as the edge's.", "Spins at the conduction edge: the band's two branches lie 56 meV apart. The edge lies 0.117 Å⁻¹ from the zone-boundary point k = (0, 0.5, 1), where time reversal makes them meet, and 22 meV lower than the band there. Near that point they part by 2αk, with a linear coefficient α of 0.31 eV Å roughly along [3 1 0], 0.10 roughly along [1 3 2], and next to nothing at right angles to both. The spins keep mostly to one axis, roughly along [2 2 −1]. Their component along it makes up 90% of their squared length, with each direction of k weighted by its splitting squared. The points that are equivalent to it, or nearly, have other axes, and over them all the share is 58%. Rashba's pattern makes up 33% of the spins' squared length, with the same weights."]}, "run_times": {"this_property": ["r²SCAN single point, 2 runs (10 atoms): 14 s (3×3×3 k-mesh) and 54 s (5×5×5 k-mesh) on 4 vCPUs (Intel Xeon).", "r²SCAN single point with band energies, 2 runs (10 atoms, 3×3×3 k-mesh): 58 s (bands at 25 k-points) and 87 s (bands at 48 k-points) on 4 vCPUs (Intel Xeon).", "r²SCAN+SOC single point with band energies (10 atoms, 3×3×3 k-mesh, with a search for the band edges over many further k-points): 10 min on 16 vCPUs (Intel Xeon).", "Together these used 2.9 vCPU-hours."]}}